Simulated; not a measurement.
{"material": "amorphous Sr₀.₈Mg₀.₂O₁ on 4H-SiC", "family": "amorphous insulators on GaN and silicon carbide", "design": {"channel": "4H-SiC", "host": "Sr", "guest": "Mg", "share": 0.2, "nitrogen": 0}, "what": "one periodic stack of amorphous Sr₀.₈Mg₀.₂O₁ and 4H-SiC(0001), with two interfaces", "formula": "Mg10Sr40C120H24O62Si120", "method": "Quenched from the melt with the learned potential PET-MAD, and partly relaxed in r²SCAN with the channel's inner planes held. The barriers use this stack's line-up, HSE06 edges for the channel, and dielectric-dependent PBE0 edges for the vibrating glass. The channel is two mirrored halves, whose backs are capped with hydrogen and face each other across a gap.", "check_against_measurements": {"summary": "Barriers for holes were compared with 18 photoemission values from three groups, mostly of simple oxides on GaN. A change of insulator within one group's values was 0.63 eV off, against 1.03 eV for predicting no change, but among the metal oxides alone it was hardly better than predicting no change. Barriers for electrons failed the same check (1.6 eV off, no better than no change), and oxynitrides, the interface's own dipole and the other properties are unchecked.", "properties": {"barrier for holes": {"bar": "missed, with an error in a change of 0.63 eV, where 0.5 was allowed and predicting no change gives 1.03", "least_change_taken_as_resolved": "0.65 eV"}}, "failed": {"barrier for electrons": "an error in a change of 1.63 eV, against a bar of 0.50 and 1.60 for predicting no change"}}, "known_limit": "Against 12 measured cases on GaN and SiC, ten of this method's conduction edges were within about 0.8 eV, as often high as low. MgO's was about 3 eV too low, and that of an oxide of Al and Ti 1.5 eV too high. So a change in the barrier for electrons between insulators was no better than predicting none.", "caveats": ["By our own rule, a cell is partly crystallised if its cations' strongest Bragg peak is over half a perfect crystal's. Glassy ones have 0.15 to 0.4 of it, and some lie between.", "The hybrid's gaps of these glasses can miss those of real films by about 2 eV either way. Silica's is 9.9 eV against a measured 8.9 (Afanas'ev and Stesmans, 2000), and MgO's barriers on GaN are 2.3 eV for holes and 0.1 for electrons, against a measured 1.2 and 2.8 (Supardan and colleagues, 2019)."], "quench_ps": 13.8, "partly_crystallised": false, "strongest_bragg_peak_of_the_cations": 0.277, "barriers_ev": {"electrons": 0.69, "holes": 0.752}, "r2scan_gap_at_one_k_point_ev": 1.152, "largest_force_left_ev_angstrom": 0.383, "structure_from_learned_potential": {"lattice_angstrom": [[9.228, 5.328, 0.0], [-9.228, 5.328, 0.0], [0.0, 0.0, 50.865]], "sites_fractional": [["Si", 0.0077, 0.5089, 0.5383], ["Si", 0.1646, 0.8353, 0.54], ["Si", 0.9933, 0.001, 0.5397], ["Si", 0.1686, 0.3385, 0.5306], ["Si", 0.3329, 0.6789, 0.5395], ["Si", 0.3317, 0.1649, 0.5411], ["Si", 0.4986, 0.5012, 0.5426], ["Si", 0.6632, 0.8307, 0.5407], ["Si", 0.5065, 0.0043, 0.5403], ["Si", 0.6656, 0.3341, 0.5311], ["Si", 0.8286, 0.6633, 0.5412], ["Si", 0.8376, 0.1758, 0.5394], ["C", 0.1675, 0.6728, 0.5254], ["C", 0.3353, 0.0021, 0.5277], ["C", 0.1665, 0.1678, 0.5268], ["C", 0.3364, 0.5074, 0.5276], ["C", 0.5021, 0.8372, 0.5266], ["C", 0.497, 0.3346, 0.5277], ["C", 0.6638, 0.664, 0.5278], ["C", 0.8294, 0.0031, 0.5272], ["C", 0.6694, 0.1692, 0.5256], ["C", 0.8348, 0.5013, 0.5263], ["C", 0.9957, 0.8336, 0.5276], ["C", 0.002, 0.3389, 0.5254], ["Si", 0.1674, 0.6686, 0.4891], ["Si", 0.3335, 0.9998, 0.4902], ["Si", 0.1662, 0.1653, 0.4889], ["Si", 0.3353, 0.5029, 0.4892], ["Si", 0.5002, 0.8342, 0.4898], ["Si", 0.4988, 0.3337, 0.4892], ["Si", 0.6663, 0.6665, 0.4903], ["Si", 0.8318, 0.9996, 0.4899], ["Si", 0.6667, 0.1656, 0.4885], ["Si", 0.8343, 0.5015, 0.4887], ["Si", 0.9985, 0.833, 0.4902], ["Si", 0.9997, 0.334, 0.4882], ["C", 0.1667, 0.5, 0.477], ["C", 0.3333, 0.8333, 0.477], ["C", 0.1667, 1.0, 0.477], ["C", 0.3333, 0.3333, 0.477], ["C", 0.5, 0.6667, 0.477], ["C", 0.5, 0.1667, 0.477], ["C", 0.6667, 0.5, 0.477], ["C", 0.8333, 0.8333, 0.477], ["C", 0.6667, 1.0, 0.477], ["C", 0.8333, 0.3333, 0.477], ["C", 0.0, 0.6667, 0.477], ["C", 0.0, 0.1667, 0.477], ["Si", 0.1667, 0.5, 0.4398], ["Si", 0.3333, 0.8333, 0.4398], ["Si", 0.1667, 1.0, 0.4398], ["Si", 0.3333, 0.3333, 0.4398], ["Si", 0.5, 0.6667, 0.4398], ["Si", 0.5, 0.1667, 0.4398], ["Si", 0.6667, 0.5, 0.4398], ["Si", 0.8333, 0.8333, 0.4398], ["Si", 0.6667, 1.0, 0.4398], ["Si", 0.8333, 0.3333, 0.4398], ["Si", 0.0, 0.6667, 0.4398], ["Si", 0.0, 0.1667, 0.4398], ["C", 0.1667, 0.6667, 0.4274], ["C", 0.3333, 0.0, 0.4274], ["C", 0.1667, 0.1667, 0.4274], ["C", 0.3333, 0.5, 0.4274], ["C", 0.5, 0.8333, 0.4274], ["C", 0.5, 0.3333, 0.4274], ["C", 0.6667, 0.6667, 0.4274], ["C", 0.8333, 0.0, 0.4274], ["C", 0.6667, 0.1667, 0.4274], ["C", 0.8333, 0.5, 0.4274], ["C", 0.0, 0.8333, 0.4274], ["C", 0.0, 0.3333, 0.4274], ["Si", 0.1667, 0.6667, 0.3902], ["Si", 0.3333, 0.0, 0.3902], ["Si", 0.1667, 0.1667, 0.3902], ["Si", 0.3333, 0.5, 0.3902], ["Si", 0.5, 0.8333, 0.3902], ["Si", 0.5, 0.3333, 0.3902], ["Si", 0.6667, 0.6667, 0.3902], ["Si", 0.8333, 0.0, 0.3902], ["Si", 0.6667, 0.1667, 0.3902], ["Si", 0.8333, 0.5, 0.3902], ["Si", 0.0, 0.8333, 0.3902], ["Si", 0.0, 0.3333, 0.3902], ["C", 1.0, 0.5, 0.378], ["C", 0.1667, 0.8333, 0.378], ["C", 0.0, 0.0, 0.378], ["C", 0.1667, 0.3333, 0.378], ["C", 0.3333, 0.6667, 0.378], ["C", 0.3333, 0.1667, 0.378], ["C", 0.5, 0.5, 0.378], ["C", 0.6667, 0.8333, 0.378], ["C", 0.5, 1.0, 0.378], ["C", 0.6667, 0.3333, 0.378], ["C", 0.8333, 0.6667, 0.378], ["C", 0.8333, 0.1667, 0.378], ["Si", 1.0, 0.5, 0.3408], ["Si", 0.1667, 0.8333, 0.3408], ["Si", 0.0, 0.0, 0.3408], ["Si", 0.1667, 0.3333, 0.3408], ["Si", 0.3333, 0.6667, 0.3408], ["Si", 0.3333, 0.1667, 0.3408], ["Si", 0.5, 0.5, 0.3408], ["Si", 0.6667, 0.8333, 0.3408], ["Si", 0.5, 1.0, 0.3408], ["Si", 0.6667, 0.3333, 0.3408], ["Si", 0.8333, 0.6667, 0.3408], ["Si", 0.8333, 0.1667, 0.3408], ["C", 0.1667, 0.6667, 0.3284], ["C", 0.3333, 0.0, 0.3284], ["C", 0.1667, 0.1667, 0.3284], ["C", 0.3333, 0.5, 0.3284], ["C", 0.5, 0.8333, 0.3284], ["C", 0.5, 0.3333, 0.3284], ["C", 0.6667, 0.6667, 0.3284], ["C", 0.8333, 0.0, 0.3284], ["C", 0.6667, 0.1667, 0.3284], ["C", 0.8333, 0.5, 0.3284], ["C", 0.0, 0.8333, 0.3284], ["C", 0.0, 0.3333, 0.3284], ["H", 0.1667, 0.6667, 0.3073], ["H", 0.3333, 0.0, 0.3073], ["H", 0.1667, 0.1667, 0.3073], ["H", 0.3333, 0.5, 0.3073], ["H", 0.5, 0.8333, 0.3073], ["H", 0.5, 0.3333, 0.3073], ["H", 0.6667, 0.6667, 0.3073], ["H", 0.8333, 0.0, 0.3073], ["H", 0.6667, 0.1667, 0.3073], ["H", 0.8333, 0.5, 0.3073], ["H", 0.0, 0.8333, 0.3073], ["H", 0.0, 0.3333, 0.3073], ["Si", 0.0122, 0.5033, 0.999], ["Si", 0.1682, 0.8404, 0.999], ["Si", 0.9938, 0.9982, 0.998], ["Si", 0.1634, 0.3319, 0.0096], ["Si", 0.3344, 0.6704, 0.008], ["Si", 0.3366, 0.1664, 0.999], ["Si", 0.4932, 0.4942, 0.9976], ["Si", 0.6644, 0.8256, 0.9975], ["Si", 0.501, 0.0001, 0.9968], ["Si", 0.668, 0.3349, 0.9982], ["Si", 0.8378, 0.6657, 0.9973], ["Si", 0.834, 0.1686, 0.9981], ["C", 0.1686, 0.6721, 0.0131], ["C", 0.3366, 0.0013, 0.0118], ["C", 0.1661, 0.1653, 0.0119], ["C", 0.3323, 0.501, 0.0132], ["C", 0.5033, 0.8351, 0.0118], ["C", 0.4999, 0.3341, 0.0118], ["C", 0.6649, 0.6606, 0.0107], ["C", 0.8292, 0.9983, 0.011], ["C", 0.6664, 0.1661, 0.011], ["C", 0.8403, 0.5004, 0.0108], ["C", 0.9997, 0.8355, 0.0116], ["C", 0.9979, 0.3331, 0.0134], ["Si", 0.1659, 0.6682, 0.0503], ["Si", 0.3348, 0.0009, 0.0489], ["Si", 0.1662, 0.1648, 0.05], ["Si", 0.3345, 0.5005, 0.0511], ["Si", 0.5018, 0.8353, 0.0498], ["Si", 0.5012, 0.3338, 0.0488], ["Si", 0.6673, 0.6653, 0.0483], ["Si", 0.832, 0.9988, 0.0485], ["Si", 0.6659, 0.1663, 0.0484], ["Si", 0.8342, 0.5002, 0.0484], ["Si", 0.9991, 0.8336, 0.0487], ["Si", 0.9977, 0.3327, 0.0505], ["C", 0.1667, 0.5, 0.0618], ["C", 0.3333, 0.8333, 0.0618], ["C", 0.1667, 1.0, 0.0618], ["C", 0.3333, 0.3333, 0.0618], ["C", 0.5, 0.6667, 0.0618], ["C", 0.5, 0.1667, 0.0618], ["C", 0.6667, 0.5, 0.0618], ["C", 0.8333, 0.8333, 0.0618], ["C", 0.6667, 1.0, 0.0618], ["C", 0.8333, 0.3333, 0.0618], ["C", 0.0, 0.6667, 0.0618], ["C", 0.0, 0.1667, 0.0618], ["Si", 0.1667, 0.5, 0.099], ["Si", 0.3333, 0.8333, 0.099], ["Si", 0.1667, 1.0, 0.099], ["Si", 0.3333, 0.3333, 0.099], ["Si", 0.5, 0.6667, 0.099], ["Si", 0.5, 0.1667, 0.099], ["Si", 0.6667, 0.5, 0.099], ["Si", 0.8333, 0.8333, 0.099], ["Si", 0.6667, 1.0, 0.099], ["Si", 0.8333, 0.3333, 0.099], ["Si", 0.0, 0.6667, 0.099], ["Si", 0.0, 0.1667, 0.099], ["C", 0.1667, 0.6667, 0.1114], ["C", 0.3333, 0.0, 0.1114], ["C", 0.1667, 0.1667, 0.1114], ["C", 0.3333, 0.5, 0.1114], ["C", 0.5, 0.8333, 0.1114], ["C", 0.5, 0.3333, 0.1114], ["C", 0.6667, 0.6667, 0.1114], ["C", 0.8333, 0.0, 0.1114], ["C", 0.6667, 0.1667, 0.1114], ["C", 0.8333, 0.5, 0.1114], ["C", 0.0, 0.8333, 0.1114], ["C", 0.0, 0.3333, 0.1114], ["Si", 0.1667, 0.6667, 0.1485], ["Si", 0.3333, 0.0, 0.1485], ["Si", 0.1667, 0.1667, 0.1485], ["Si", 0.3333, 0.5, 0.1485], ["Si", 0.5, 0.8333, 0.1485], ["Si", 0.5, 0.3333, 0.1485], ["Si", 0.6667, 0.6667, 0.1485], ["Si", 0.8333, 0.0, 0.1485], ["Si", 0.6667, 0.1667, 0.1485], ["Si", 0.8333, 0.5, 0.1485], ["Si", 0.0, 0.8333, 0.1485], ["Si", 0.0, 0.3333, 0.1485], ["C", 1.0, 0.5, 0.1608], ["C", 0.1667, 0.8333, 0.1608], ["C", 0.0, 0.0, 0.1608], ["C", 0.1667, 0.3333, 0.1608], ["C", 0.3333, 0.6667, 0.1608], ["C", 0.3333, 0.1667, 0.1608], ["C", 0.5, 0.5, 0.1608], ["C", 0.6667, 0.8333, 0.1608], ["C", 0.5, 1.0, 0.1608], ["C", 0.6667, 0.3333, 0.1608], ["C", 0.8333, 0.6667, 0.1608], ["C", 0.8333, 0.1667, 0.1608], ["Si", 1.0, 0.5, 0.198], ["Si", 0.1667, 0.8333, 0.198], ["Si", 0.0, 0.0, 0.198], ["Si", 0.1667, 0.3333, 0.198], ["Si", 0.3333, 0.6667, 0.198], ["Si", 0.3333, 0.1667, 0.198], ["Si", 0.5, 0.5, 0.198], ["Si", 0.6667, 0.8333, 0.198], ["Si", 0.5, 1.0, 0.198], ["Si", 0.6667, 0.3333, 0.198], ["Si", 0.8333, 0.6667, 0.198], ["Si", 0.8333, 0.1667, 0.198], ["C", 0.1667, 0.6667, 0.2104], ["C", 0.3333, 0.0, 0.2104], ["C", 0.1667, 0.1667, 0.2104], ["C", 0.3333, 0.5, 0.2104], ["C", 0.5, 0.8333, 0.2104], ["C", 0.5, 0.3333, 0.2104], ["C", 0.6667, 0.6667, 0.2104], ["C", 0.8333, 0.0, 0.2104], ["C", 0.6667, 0.1667, 0.2104], ["C", 0.8333, 0.5, 0.2104], ["C", 0.0, 0.8333, 0.2104], ["C", 0.0, 0.3333, 0.2104], ["H", 0.1667, 0.6667, 0.2314], ["H", 0.3333, 0.0, 0.2314], ["H", 0.1667, 0.1667, 0.2314], ["H", 0.3333, 0.5, 0.2314], ["H", 0.5, 0.8333, 0.2314], ["H", 0.5, 0.3333, 0.2314], ["H", 0.6667, 0.6667, 0.2314], ["H", 0.8333, 0.0, 0.2314], ["H", 0.6667, 0.1667, 0.2314], ["H", 0.8333, 0.5, 0.2314], ["H", 0.0, 0.8333, 0.2314], ["H", 0.0, 0.3333, 0.2314], ["O", 0.963, 0.2091, 0.6875], ["Sr", 0.2601, 0.7157, 0.9448], ["O", 0.3105, 0.6945, 0.8503], ["O", 0.6259, 0.9847, 0.6397], ["O", 0.2979, 0.1268, 0.7978], ["Sr", 0.8998, 0.493, 0.8794], ["O", 0.1854, 0.4871, 0.6097], ["O", 0.1707, 0.8368, 0.9676], ["O", 0.8198, 0.6351, 0.5726], ["Sr", 0.7876, 0.7539, 0.7159], ["O", 0.169, 0.1341, 0.9119], ["O", 0.1739, 0.5964, 0.6801], ["Sr", 0.7563, 0.0196, 0.5991], ["O", 0.3283, 0.6963, 0.5707], ["Mg", 0.4591, 0.135, 0.718], ["O", 0.8395, 0.929, 0.8472], ["O", 0.2262, 0.4471, 0.7399], ["Mg", 0.2915, 0.1276, 0.8844], ["Sr", 0.6527, 0.6084, 0.9371], ["O", 0.2055, 0.7643, 0.7622], ["Sr", 0.617, 0.1488, 0.8638], ["O", 0.77, 0.4464, 0.6357], ["Sr", 0.4154, 0.8104, 0.6691], ["O", 0.4224, 0.1857, 0.6343], ["Mg", 0.7038, 0.4408, 0.7292], ["O", 0.697, 0.4491, 0.7708], ["O", 0.5766, 0.5186, 0.7252], ["Sr", 0.7346, 0.2571, 0.7823], ["O", 0.9808, 0.8183, 0.8027], ["Sr", 0.1493, 0.4036, 0.6525], ["O", 0.8281, 0.2143, 0.8999], ["O", 0.399, 0.296, 0.8627], ["Sr", 0.9478, 0.6634, 0.7664], ["O", 0.0838, 0.1814, 0.7782], ["Sr", 0.3921, 0.3338, 0.7626], ["O", 0.448, 0.4778, 0.9669], ["O", 0.5953, 0.6117, 0.8575], ["Sr", 0.2112, 0.8157, 0.8745], ["O", 0.3792, 0.9959, 0.6877], ["O", 0.8053, 0.8422, 0.9091], ["O", 0.16, 0.8296, 0.5717], ["Sr", 0.1547, 0.2465, 0.5928], ["O", 0.8537, 0.2127, 0.5703], ["Mg", 0.7779, 0.7637, 0.8736], ["O", 0.8905, 0.2446, 0.747], ["Sr", 0.3954, 0.7203, 0.7483], ["O", 0.9898, 0.9027, 0.7462], ["Sr", 0.1644, 0.8687, 0.7215], ["Sr", 0.6213, 0.2016, 0.6602], ["Sr", 0.9792, 0.1089, 0.8813], ["O", 0.9038, 0.5969, 0.7182], ["O", 0.0864, 0.6577, 0.9123], ["O", 0.9968, 0.0139, 0.9664], ["Sr", 0.57, 0.817, 0.831], ["Sr", 0.9767, 0.6411, 0.6634], ["O", 0.4316, 0.7229, 0.7927], ["Mg", 0.0918, 0.0021, 0.7812], ["Sr", 0.7453, 0.575, 0.8207], ["O", 0.7106, 0.3861, 0.8477], ["Sr", 0.7478, 0.0025, 0.9359], ["O", 0.991, 0.0157, 0.5711], ["O", 0.9183, 0.7036, 0.8594], ["O", 0.4043, 0.0341, 0.8947], ["O", 0.8478, 0.6674, 0.9656], ["O", 0.3237, 0.1629, 0.9677], ["Sr", 0.3237, 0.4812, 0.8635], ["Sr", 0.7025, 0.0763, 0.7205], ["Sr", 0.1909, 0.6323, 0.8081], ["Sr", 0.8506, 0.9944, 0.6627], ["O", 0.0618, 0.5095, 0.9686], ["O", 0.5399, 0.028, 0.5713], ["O", 0.6787, 0.4377, 0.9065], ["Sr", 0.7985, 0.4007, 0.5913], ["Sr", 0.0044, 0.4319, 0.7135], ["Mg", 0.5932, 0.433, 0.8717], ["O", 0.8577, 0.1956, 0.9668], ["Mg", 0.1591, 0.6485, 0.5945], ["O", 0.2958, 0.162, 0.7256], ["Mg", 0.2624, 0.1841, 0.8334], ["O", 0.638, 0.0665, 0.819], ["O", 0.9907, 0.4087, 0.7964], ["Sr", 0.4477, 0.6486, 0.6037], ["O", 0.1323, 0.269, 0.8446], ["Sr", 0.8649, 0.4033, 0.938], ["O", 0.9734, 0.8617, 0.679], ["O", 0.4994, 0.9868, 0.965], ["Mg", 0.0692, 0.348, 0.7676], ["Sr", 0.4868, 0.1682, 0.9359], ["O", 0.3224, 0.1677, 0.5725], ["O", 0.0135, 0.5172, 0.5695], ["Sr", 0.4015, 0.9746, 0.7895], ["Sr", 0.2111, 0.0392, 0.6604], ["O", 0.5814, 0.8079, 0.704], ["Sr", 0.5371, 0.4257, 0.6252], ["O", 0.0192, 0.0792, 0.6269], ["O", 0.5148, 0.0506, 0.7485], ["Sr", 0.023, 0.8621, 0.9334], ["O", 0.1708, 0.0079, 0.8556], ["O", 0.4193, 0.5248, 0.6498], ["O", 0.4782, 0.4856, 0.5742], ["O", 0.6591, 0.2728, 0.7063], ["Sr", 0.409, 0.5211, 0.6993], ["Sr", 0.064, 0.1461, 0.7287], ["Sr", 0.9806, 0.8377, 0.6009], ["Sr", 0.1786, 0.2492, 0.95], ["O", 0.6555, 0.8172, 0.5723], ["O", 0.6467, 0.8093, 0.9662], ["Sr", 0.9331, 0.164, 0.8164], ["Mg", 0.9935, 0.8794, 0.8384], ["O", 0.6646, 0.338, 0.9666], ["Sr", 0.3618, 0.0031, 0.6012], ["O", 0.1525, 0.787, 0.6253]]}, "structure_after_r2scan": {"lattice_angstrom": [[9.228, 5.328, 0.0], [-9.228, 5.328, 0.0], [0.0, 0.0, 50.865]], "sites_fractional": [["Si", 0.0055, 0.5052, 0.5384], ["Si", 0.1635, 0.8336, 0.5398], ["Si", 0.9918, 0.9974, 0.5396], ["Si", 0.1676, 0.3364, 0.5311], ["Si", 0.3314, 0.6759, 0.5399], ["Si", 0.3317, 0.1624, 0.5414], ["Si", 0.4988, 0.4994, 0.5424], ["Si", 0.6617, 0.829, 0.5409], ["Si", 0.5036, 0.003, 0.5407], ["Si", 0.6643, 0.3323, 0.5301], ["Si", 0.8268, 0.6612, 0.5408], ["Si", 0.836, 0.1715, 0.5395], ["C", 0.166, 0.6698, 0.5257], ["C", 0.3339, 0.0005, 0.5274], ["C", 0.1659, 0.1662, 0.5272], ["C", 0.3353, 0.505, 0.5277], ["C", 0.5003, 0.8357, 0.527], ["C", 0.4961, 0.3326, 0.5276], ["C", 0.6629, 0.6632, 0.5276], ["C", 0.8283, 0.0003, 0.5271], ["C", 0.6682, 0.1674, 0.5258], ["C", 0.8337, 0.4994, 0.5261], ["C", 0.9948, 0.8314, 0.5273], ["C", 0.0007, 0.3359, 0.5256], ["Si", 0.1672, 0.668, 0.4894], ["Si", 0.3334, 0.9994, 0.4903], ["Si", 0.1661, 0.1651, 0.4891], ["Si", 0.335, 0.5026, 0.4893], ["Si", 0.4997, 0.834, 0.4901], ["Si", 0.4986, 0.3332, 0.4891], ["Si", 0.6661, 0.6664, 0.4904], ["Si", 0.8315, 0.9991, 0.4901], ["Si", 0.6665, 0.165, 0.4886], ["Si", 0.8344, 0.5012, 0.4886], ["Si", 0.998, 0.8326, 0.4902], ["Si", 0.9997, 0.3335, 0.4884], ["C", 0.1667, 0.5, 0.477], ["C", 0.3333, 0.8333, 0.477], ["C", 0.1667, 1.0, 0.477], ["C", 0.3333, 0.3333, 0.477], ["C", 0.5, 0.6667, 0.477], ["C", 0.5, 0.1667, 0.477], ["C", 0.6667, 0.5, 0.477], ["C", 0.8333, 0.8333, 0.477], ["C", 0.6667, 1.0, 0.477], ["C", 0.8333, 0.3333, 0.477], ["C", 0.0, 0.6667, 0.477], ["C", 0.0, 0.1667, 0.477], ["Si", 0.1667, 0.5, 0.4398], ["Si", 0.3333, 0.8333, 0.4398], ["Si", 0.1667, 1.0, 0.4398], ["Si", 0.3333, 0.3333, 0.4398], ["Si", 0.5, 0.6667, 0.4398], ["Si", 0.5, 0.1667, 0.4398], ["Si", 0.6667, 0.5, 0.4398], ["Si", 0.8333, 0.8333, 0.4398], ["Si", 0.6667, 1.0, 0.4398], ["Si", 0.8333, 0.3333, 0.4398], ["Si", 0.0, 0.6667, 0.4398], ["Si", 0.0, 0.1667, 0.4398], ["C", 0.1667, 0.6667, 0.4274], ["C", 0.3333, 0.0, 0.4274], ["C", 0.1667, 0.1667, 0.4274], ["C", 0.3333, 0.5, 0.4274], ["C", 0.5, 0.8333, 0.4274], ["C", 0.5, 0.3333, 0.4274], ["C", 0.6667, 0.6667, 0.4274], ["C", 0.8333, 0.0, 0.4274], ["C", 0.6667, 0.1667, 0.4274], ["C", 0.8333, 0.5, 0.4274], ["C", 0.0, 0.8333, 0.4274], ["C", 0.0, 0.3333, 0.4274], ["Si", 0.1667, 0.6667, 0.3902], ["Si", 0.3333, 0.0, 0.3902], ["Si", 0.1667, 0.1667, 0.3902], ["Si", 0.3333, 0.5, 0.3902], ["Si", 0.5, 0.8333, 0.3902], ["Si", 0.5, 0.3333, 0.3902], ["Si", 0.6667, 0.6667, 0.3902], ["Si", 0.8333, 0.0, 0.3902], ["Si", 0.6667, 0.1667, 0.3902], ["Si", 0.8333, 0.5, 0.3902], ["Si", 0.0, 0.8333, 0.3902], ["Si", 0.0, 0.3333, 0.3902], ["C", 1.0, 0.5, 0.378], ["C", 0.1667, 0.8333, 0.378], ["C", 0.0, 0.0, 0.378], ["C", 0.1667, 0.3333, 0.378], ["C", 0.3333, 0.6667, 0.378], ["C", 0.3333, 0.1667, 0.378], ["C", 0.5, 0.5, 0.378], ["C", 0.6667, 0.8333, 0.378], ["C", 0.5, 1.0, 0.378], ["C", 0.6667, 0.3333, 0.378], ["C", 0.8333, 0.6667, 0.378], ["C", 0.8333, 0.1667, 0.378], ["Si", 1.0, 0.5, 0.3408], ["Si", 0.1667, 0.8333, 0.3408], ["Si", 0.0, 0.0, 0.3408], ["Si", 0.1667, 0.3333, 0.3408], ["Si", 0.3333, 0.6667, 0.3408], ["Si", 0.3333, 0.1667, 0.3408], ["Si", 0.5, 0.5, 0.3408], ["Si", 0.6667, 0.8333, 0.3408], ["Si", 0.5, 1.0, 0.3408], ["Si", 0.6667, 0.3333, 0.3408], ["Si", 0.8333, 0.6667, 0.3408], ["Si", 0.8333, 0.1667, 0.3408], ["C", 0.1667, 0.6667, 0.3284], ["C", 0.3333, 0.0, 0.3284], ["C", 0.1667, 0.1667, 0.3284], ["C", 0.3333, 0.5, 0.3284], ["C", 0.5, 0.8333, 0.3284], ["C", 0.5, 0.3333, 0.3284], ["C", 0.6667, 0.6667, 0.3284], ["C", 0.8333, 0.0, 0.3284], ["C", 0.6667, 0.1667, 0.3284], ["C", 0.8333, 0.5, 0.3284], ["C", 0.0, 0.8333, 0.3284], ["C", 0.0, 0.3333, 0.3284], ["H", 0.1667, 0.6667, 0.3073], ["H", 0.3333, 0.0, 0.3073], ["H", 0.1667, 0.1667, 0.3073], ["H", 0.3333, 0.5, 0.3073], ["H", 0.5, 0.8333, 0.3073], ["H", 0.5, 0.3333, 0.3073], ["H", 0.6667, 0.6667, 0.3073], ["H", 0.8333, 0.0, 0.3073], ["H", 0.6667, 0.1667, 0.3073], ["H", 0.8333, 0.5, 0.3073], ["H", 0.0, 0.8333, 0.3073], ["H", 0.0, 0.3333, 0.3073], ["Si", 0.0128, 0.5024, 0.9992], ["Si", 0.1685, 0.8395, 0.9991], ["Si", 0.9946, 0.9984, 0.9982], ["Si", 0.1637, 0.3321, 0.0092], ["Si", 0.3342, 0.6695, 0.0084], ["Si", 0.3377, 0.1663, 0.9991], ["Si", 0.494, 0.4945, 0.9979], ["Si", 0.6644, 0.8247, 0.9976], ["Si", 0.5014, 0.0001, 0.9973], ["Si", 0.6691, 0.3353, 0.9982], ["Si", 0.8383, 0.6657, 0.9975], ["Si", 0.8335, 0.1676, 0.9982], ["C", 0.1686, 0.6716, 0.0132], ["C", 0.3365, 0.0009, 0.0119], ["C", 0.1669, 0.1658, 0.0119], ["C", 0.3327, 0.5004, 0.0136], ["C", 0.503, 0.834, 0.0119], ["C", 0.5009, 0.3341, 0.0118], ["C", 0.6656, 0.6606, 0.0108], ["C", 0.8292, 0.9976, 0.0111], ["C", 0.6669, 0.1665, 0.0111], ["C", 0.8407, 0.5004, 0.0109], ["C", 0.0003, 0.8354, 0.0116], ["C", 0.9981, 0.332, 0.0135], ["Si", 0.166, 0.6683, 0.0504], ["Si", 0.3349, 0.001, 0.0488], ["Si", 0.1662, 0.165, 0.0499], ["Si", 0.3345, 0.5003, 0.0513], ["Si", 0.5014, 0.835, 0.0498], ["Si", 0.5015, 0.3337, 0.0487], ["Si", 0.6675, 0.665, 0.0482], ["Si", 0.8318, 0.9984, 0.0483], ["Si", 0.6659, 0.1663, 0.0483], ["Si", 0.8345, 0.5001, 0.0483], ["Si", 0.9993, 0.8337, 0.0486], ["Si", 0.9975, 0.3322, 0.0505], ["C", 0.1667, 0.5, 0.0618], ["C", 0.3333, 0.8333, 0.0618], ["C", 0.1667, 1.0, 0.0618], ["C", 0.3333, 0.3333, 0.0618], ["C", 0.5, 0.6667, 0.0618], ["C", 0.5, 0.1667, 0.0618], ["C", 0.6667, 0.5, 0.0618], ["C", 0.8333, 0.8333, 0.0618], ["C", 0.6667, 1.0, 0.0618], ["C", 0.8333, 0.3333, 0.0618], ["C", 0.0, 0.6667, 0.0618], ["C", 0.0, 0.1667, 0.0618], ["Si", 0.1667, 0.5, 0.099], ["Si", 0.3333, 0.8333, 0.099], ["Si", 0.1667, 1.0, 0.099], ["Si", 0.3333, 0.3333, 0.099], ["Si", 0.5, 0.6667, 0.099], ["Si", 0.5, 0.1667, 0.099], ["Si", 0.6667, 0.5, 0.099], ["Si", 0.8333, 0.8333, 0.099], ["Si", 0.6667, 1.0, 0.099], ["Si", 0.8333, 0.3333, 0.099], ["Si", 0.0, 0.6667, 0.099], ["Si", 0.0, 0.1667, 0.099], ["C", 0.1667, 0.6667, 0.1114], ["C", 0.3333, 0.0, 0.1114], ["C", 0.1667, 0.1667, 0.1114], ["C", 0.3333, 0.5, 0.1114], ["C", 0.5, 0.8333, 0.1114], ["C", 0.5, 0.3333, 0.1114], ["C", 0.6667, 0.6667, 0.1114], ["C", 0.8333, 0.0, 0.1114], ["C", 0.6667, 0.1667, 0.1114], ["C", 0.8333, 0.5, 0.1114], ["C", 0.0, 0.8333, 0.1114], ["C", 0.0, 0.3333, 0.1114], ["Si", 0.1667, 0.6667, 0.1485], ["Si", 0.3333, 0.0, 0.1485], ["Si", 0.1667, 0.1667, 0.1485], ["Si", 0.3333, 0.5, 0.1485], ["Si", 0.5, 0.8333, 0.1485], ["Si", 0.5, 0.3333, 0.1485], ["Si", 0.6667, 0.6667, 0.1485], ["Si", 0.8333, 0.0, 0.1485], ["Si", 0.6667, 0.1667, 0.1485], ["Si", 0.8333, 0.5, 0.1485], ["Si", 0.0, 0.8333, 0.1485], ["Si", 0.0, 0.3333, 0.1485], ["C", 1.0, 0.5, 0.1608], ["C", 0.1667, 0.8333, 0.1608], ["C", 0.0, 0.0, 0.1608], ["C", 0.1667, 0.3333, 0.1608], ["C", 0.3333, 0.6667, 0.1608], ["C", 0.3333, 0.1667, 0.1608], ["C", 0.5, 0.5, 0.1608], ["C", 0.6667, 0.8333, 0.1608], ["C", 0.5, 1.0, 0.1608], ["C", 0.6667, 0.3333, 0.1608], ["C", 0.8333, 0.6667, 0.1608], ["C", 0.8333, 0.1667, 0.1608], ["Si", 1.0, 0.5, 0.198], ["Si", 0.1667, 0.8333, 0.198], ["Si", 0.0, 0.0, 0.198], ["Si", 0.1667, 0.3333, 0.198], ["Si", 0.3333, 0.6667, 0.198], ["Si", 0.3333, 0.1667, 0.198], ["Si", 0.5, 0.5, 0.198], ["Si", 0.6667, 0.8333, 0.198], ["Si", 0.5, 1.0, 0.198], ["Si", 0.6667, 0.3333, 0.198], ["Si", 0.8333, 0.6667, 0.198], ["Si", 0.8333, 0.1667, 0.198], ["C", 0.1667, 0.6667, 0.2104], ["C", 0.3333, 0.0, 0.2104], ["C", 0.1667, 0.1667, 0.2104], ["C", 0.3333, 0.5, 0.2104], ["C", 0.5, 0.8333, 0.2104], ["C", 0.5, 0.3333, 0.2104], ["C", 0.6667, 0.6667, 0.2104], ["C", 0.8333, 0.0, 0.2104], ["C", 0.6667, 0.1667, 0.2104], ["C", 0.8333, 0.5, 0.2104], ["C", 0.0, 0.8333, 0.2104], ["C", 0.0, 0.3333, 0.2104], ["H", 0.1667, 0.6667, 0.2314], ["H", 0.3333, 0.0, 0.2314], ["H", 0.1667, 0.1667, 0.2314], ["H", 0.3333, 0.5, 0.2314], ["H", 0.5, 0.8333, 0.2314], ["H", 0.5, 0.3333, 0.2314], ["H", 0.6667, 0.6667, 0.2314], ["H", 0.8333, 0.0, 0.2314], ["H", 0.6667, 0.1667, 0.2314], ["H", 0.8333, 0.5, 0.2314], ["H", 0.0, 0.8333, 0.2314], ["H", 0.0, 0.3333, 0.2314], ["O", 0.9998, 0.2025, 0.6859], ["Sr", 0.2644, 0.7159, 0.9446], ["O", 0.3127, 0.6713, 0.8504], ["O", 0.6269, 0.9559, 0.6421], ["O", 0.2873, 0.1014, 0.7994], ["Sr", 0.9007, 0.4666, 0.8776], ["O", 0.1907, 0.4664, 0.6093], ["O", 0.171, 0.8331, 0.9678], ["O", 0.8148, 0.6289, 0.572], ["Sr", 0.7926, 0.7287, 0.7198], ["O", 0.1697, 0.1326, 0.9123], ["O", 0.1633, 0.59, 0.6827], ["Sr", 0.7659, 0.0123, 0.6006], ["O", 0.3251, 0.6882, 0.5712], ["Mg", 0.4501, 0.1337, 0.7158], ["O", 0.839, 0.9083, 0.8478], ["O", 0.2111, 0.4017, 0.7409], ["Mg", 0.2879, 0.1072, 0.8858], ["Sr", 0.6544, 0.5981, 0.9372], ["O", 0.2344, 0.7303, 0.7643], ["Sr", 0.6036, 0.1291, 0.8639], ["O", 0.7562, 0.416, 0.6348], ["Sr", 0.4337, 0.7764, 0.6739], ["O", 0.4068, 0.1619, 0.637], ["Mg", 0.7048, 0.4147, 0.7323], ["O", 0.702, 0.4417, 0.7752], ["O", 0.5718, 0.491, 0.7294], ["Sr", 0.7304, 0.2475, 0.7879], ["O", 0.9746, 0.7917, 0.8038], ["Sr", 0.1555, 0.4048, 0.6537], ["O", 0.8244, 0.1997, 0.8988], ["O", 0.4017, 0.2726, 0.8635], ["Sr", 0.9692, 0.6308, 0.7702], ["O", 0.0529, 0.1341, 0.7783], ["Sr", 0.4184, 0.3021, 0.7664], ["O", 0.4468, 0.4797, 0.9673], ["O", 0.5925, 0.5945, 0.8609], ["Sr", 0.206, 0.7897, 0.8743], ["O", 0.3862, 0.9668, 0.6917], ["O", 0.8073, 0.8339, 0.9101], ["O", 0.1588, 0.8289, 0.5712], ["Sr", 0.1514, 0.2275, 0.5942], ["O", 0.8487, 0.2029, 0.5706], ["Mg", 0.7797, 0.7466, 0.8751], ["O", 0.8689, 0.2165, 0.7476], ["Sr", 0.4099, 0.6538, 0.7499], ["O", 0.0261, 0.8781, 0.7462], ["Sr", 0.1608, 0.7934, 0.7201], ["Sr", 0.6137, 0.1704, 0.6602], ["Sr", 0.9753, 0.0938, 0.8814], ["O", 0.9053, 0.5674, 0.7235], ["O", 0.0893, 0.6268, 0.9119], ["O", 0.9989, 0.015, 0.9667], ["Sr", 0.5715, 0.7942, 0.8328], ["Sr", 0.9743, 0.6242, 0.6607], ["O", 0.4567, 0.6627, 0.7945], ["Mg", 0.0827, 0.9703, 0.7819], ["Sr", 0.7363, 0.566, 0.8201], ["O", 0.7082, 0.3678, 0.8466], ["Sr", 0.7468, 0.9978, 0.936], ["O", 0.988, 0.007, 0.5709], ["O", 0.9168, 0.6843, 0.8615], ["O", 0.3926, 0.0072, 0.8974], ["O", 0.849, 0.6683, 0.9659], ["O", 0.3262, 0.1634, 0.9677], ["Sr", 0.3248, 0.4585, 0.8651], ["Sr", 0.6602, 0.0483, 0.7268], ["Sr", 0.2162, 0.5813, 0.8077], ["Sr", 0.855, 0.9772, 0.6648], ["O", 0.0661, 0.5083, 0.9691], ["O", 0.5337, 0.0297, 0.5717], ["O", 0.6784, 0.4193, 0.9071], ["Sr", 0.7814, 0.385, 0.5897], ["Sr", 0.9882, 0.3922, 0.7128], ["Mg", 0.5961, 0.4168, 0.8721], ["O", 0.8569, 0.1932, 0.9669], ["Mg", 0.1528, 0.6221, 0.595], ["O", 0.2992, 0.1814, 0.7109], ["Mg", 0.2576, 0.1621, 0.8347], ["O", 0.6216, 0.038, 0.8199], ["O", 0.9887, 0.3836, 0.7964], ["Sr", 0.4515, 0.6423, 0.6032], ["O", 0.1323, 0.2523, 0.8443], ["Sr", 0.8706, 0.4004, 0.9377], ["O", 0.9695, 0.8344, 0.6807], ["O", 0.5013, 0.9862, 0.9656], ["Mg", 0.05, 0.3065, 0.7673], ["Sr", 0.4913, 0.1668, 0.9361], ["O", 0.3247, 0.1629, 0.5729], ["O", 0.0045, 0.5063, 0.5697], ["Sr", 0.3902, 0.9535, 0.7898], ["Sr", 0.2154, 0.0362, 0.6688], ["O", 0.5953, 0.8032, 0.7113], ["Sr", 0.525, 0.4046, 0.6278], ["O", 0.9956, 0.0475, 0.6257], ["O", 0.5009, 0.11, 0.753], ["Sr", 0.0257, 0.8643, 0.9342], ["O", 0.1669, 0.987, 0.8572], ["O", 0.4212, 0.5187, 0.6533], ["O", 0.4804, 0.4814, 0.5739], ["O", 0.659, 0.2569, 0.7052], ["Sr", 0.3834, 0.4321, 0.7019], ["Sr", 0.0639, 0.1141, 0.7284], ["Sr", 0.9772, 0.8244, 0.6005], ["Sr", 0.1813, 0.2505, 0.9502], ["O", 0.6533, 0.8147, 0.5724], ["O", 0.6453, 0.8055, 0.9664], ["Sr", 0.9254, 0.1325, 0.817], ["Mg", 0.9923, 0.8561, 0.8394], ["O", 0.6678, 0.3409, 0.9667], ["Sr", 0.3487, 0.9826, 0.6021], ["O", 0.1329, 0.7452, 0.6232]]}, "definitions": "The barrier for holes is the channel's valence edge less the insulator's, and that for electrons is the insulator's conduction edge less the channel's. By our own rule, the glass's valence edge passes over one filled level for every 20 anions, which in oxides usually puts it 0.2 to 0.7 eV under the highest, and with nitrogen can put it further. Its conduction edge passes over up to as many empty levels that are spread over fewer than ten atoms.", "run_times": ["r²SCAN and HSE06 on the channel's crystal (8 atoms): 8 s on 16 vCPUs (Intel Xeon).", "melt, quench and vibrations of the glass with PET-MAD, 6 runs (110 atoms): 1,701 to 2,383 s each on 4 vCPUs (AMD EPYC).", "r²SCAN relaxation of the glass in the DFT code, 6 runs (110 atoms): 141 to 866 s each on 16 vCPUs (AMD EPYC, Intel Xeon).", "levels of the glass in the DFT code, once with HSE06 and twice with dielectric-dependent PBE0, 6 runs (110 atoms): 374 to 1,524 s each on 16 vCPUs (AMD EPYC, Intel Xeon).", "melt and quench of the insulator on the channel with PET-MAD, 10 runs (280 atoms): 1,104 to 1,965 s each on 16 vCPUs (AMD EPYC).", "r²SCAN relaxation of the stack in the DFT code, 10 runs (376 atoms): 377 to 716 s each on 16 vCPUs (Intel Xeon)."]}